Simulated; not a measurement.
{"formula": "Sr5Al2Sb6", "space_group": "Pnma", "property": "point defect", "of": {"defect": "Sr vacancy", "site": ["Sr", "8d", 0.1688, 0.0212, 0.4648]}, "method": {"name": "HSE06 supercell at one k-point, with the atoms held where r²SCAN+rVV10 left them after a search in PBEsol, and corrected for its size", "program": "VASP 6.6.1, with our DFT code for the band gap and the permittivities, and pydefect 0.10.1 for the correction"}, "notes": ["The remaining notes are on the crystal's structure and ground state.", "Without spin–orbit coupling, a narrow gap in r²SCAN+rVV10 of a compound of Sb, Te, Hg or Tl can be too wide as well as too narrow."], "caution": "Some of these results are doubtful; see the notes after them.", "structure": {"cell": {"a": 12.142, "b": 10.366, "c": 13.404}, "sites": [["Sr", "4c", 0.1618, 0.25, 0.1862], ["Sr", "8d", 0.0804, 0.0257, 0.763], ["Sr", "8d", 0.1688, 0.0212, 0.4648], ["Al", "4c", 0.3114, 0.25, 0.799], ["Al", "4c", 0.4216, 0.25, 0.5665], ["Sb", "4c", 0.1491, 0.25, 0.9359], ["Sb", "4c", 0.3549, 0.25, 0.3779], ["Sb", "4c", 0.4542, 0.25, 0.1213], ["Sb", "4c", 0.5018, 0.25, 0.9095], ["Sb", "8d", 0.1731, 0.5557, 0.1703]], "relaxed_in": "r²SCAN+rVV10", "starting_structure": "a calculated one from the Materials Project"}, "values": {"host_band_gap_eV": 1.29, "stable_charges": null, "transition_levels": [{"charges": "0/-1", "above_valence_band_eV": null, "below_conduction_band_eV": null}, {"charges": "-1/-2", "above_valence_band_eV": null, "below_conduction_band_eV": null}]}, "ground_state": {"method": "r²SCAN+rVV10", "program": "our DFT code", "energy_above_hull_meV_per_atom": 0, "magnetic_order": "none"}, "notes_on_the_results": {"notes": ["Charges from +2 to −2 were calculated, in a supercell of 52 atoms whose images lie 10.4 Å apart. There, at one mean-value k-point, away from Γ, VASP relaxed eleven defect structures with PBEsol, and then, with r²SCAN+rVV10, the best at each charge that the defect held. A relaxation stops, often at its first step in the second functional, once it is predicted to gain under 4 meV more in the first or 8 meV in the second, and that gain is counted. One that runs out of steps may have up to 50 meV left. The size correction (after Kumagai and Oba) uses a static permittivity of 16 to 21 by axis. Of three sites it is on the one that is lowest at a charge of 0, by 0.07 and 0.09 eV in PBEsol. Its other charges were started only there, and on another site its levels may differ.", "VASP then ran HSE06 on one of the defect's structures and on the perfect cell, with the atoms held. Those are the states that were stable in r²SCAN or might become so, and the hybrid hasn't tested any other charge. The valence-band top is the perfect cell's highest level, moved by r²SCAN's step from its k-point to the true top, and the gap of 1.3 eV is HSE06's by our DFT code. These values leave out spin–orbit coupling, which narrows the ground state's gap by 0.07 eV.", "As the Fermi level rises through the gap, the defect's charge seems to go from 0 to −1, then −2. (0/−1) isn't settled: at a charge of 0, a further hole may well be held like the one before it, but this method can't show by how much. (−1/−2) isn't settled: at a charge of −1, its hole might trap itself in so polar a crystal, and no distortion that would trap it was calculated. It isn't known whether the defect can turn positive.", "Counting from the valence-band top, the study from r²SCAN+rVV10's energies, in the same gap, has (0/−1) not settled; (−1/−2) not settled. Not all of that study's levels are settled.", "At a charge of −2, its 8 nearest Sb (at first 3.38 to 4.03 Å away) move by up to 0.2 Å outwards, its 2 nearest Al (at first 3.59 to 4.11 Å away) move about 0.05 Å inwards, and its nearest Sr (at first 4.10 Å away) moves about 0.2 Å inwards.", "The study in r²SCAN has these doubts, which the hybrid hasn't tested. Two or more of the vacancy's holes can bond the anions around it in many ways, and the search began from few of those. In our tests on cations' vacancies a wider one lowered some states by over 1 eV, and changed the stable charges of 25 of 38, mostly by adding a positive one low in the gap. So at the charges that hold that many holes the energy may be too high, and a stable charge or a level may be missing or wrong.", "Another form of this crystal is 2 meV per atom lower, so this one may be unstable to a distortion that this supercell can't hold."], "on_the_method": {"known_error": "This sort of defect wasn't checked systematically, but donors' levels deeper than 0.1 eV were 0.3 eV from measured ones on average, and anion vacancies' 0.5 eV."}}, "run_times": {"this_property": ["Our DFT code, r²SCAN single point, 2 runs (52 atoms): 15 s (8 k-points) and 30 s (24 k-points) on 16 vCPUs (AMD EPYC).", "Our DFT code, r²SCAN single point with band energies, 4 runs (52 atoms): from 29 s (3×3×3 k-mesh, bands at 4 k-points) to 73 s (8 k-points, bands at 43 k-points) on 16 vCPUs (AMD EPYC), summing to 3.2 min.", "Our DFT code, HSE06 single point with band energies (52 atoms, 4 k-points, bands at 2 k-points): 38 min on 32 vCPUs (AMD EPYC).", "Our DFT code, r²SCAN DFPT Γ-point phonons, permittivity and Born charges with their ground state (52 atoms, 3×3×3 k-mesh, further k-points of its own for the field's response): 17 min on 16 vCPUs (AMD EPYC).", "pydefect, finite-size charge corrections, 9 runs: 2 to 3 s each on 4 vCPUs (AMD EPYC), summing to 25 s.", "Its runs, timed or not, include those on the perfect crystal, and the semilocal search for the defect's structures."]}}